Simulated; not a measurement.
{"formula": "LaIr3", "space_group": "R-3m", "property": "surface energy and work function", "of": {"face": "(0 0 0 1)", "terminations": ["Ir, with La at 0.72 Å beneath it as cut", "La, with 3 Ir at 1.58 Å beneath it as cut"]}, "method": {"name": "r²SCAN on a slab", "program": "dft", "known_error": "In our r²SCAN tests, work functions were 0.2 eV too low on average and up to 0.7 (37 faces of 16 crystals), and five elements' mean surface energies within 21% of measurement; compounds' are untested."}, "notes": ["The surface stress is rough: in our test on one face of a metal, it went from 0.8 to 1.9 N/m with the mesh and the thickness.", "The cut breaks 35.8 La–Ir (3.19 to 3.41 Å), 11.9 Ir–Ir (2.77 Å) and 11.9 La–La (3.43 Å) bonds per nm², for the two new faces together.", "The slab's two sides differ, so its energy and stress are their means, and any pair of numbers is in the order of the terminations.", "The slab is bare and stoichiometric. A learned potential (PET-OMat) chose its cut and starting positions, from which r²SCAN relaxed it, with its middle held. A reconstruction may have been missed, and no other thickness was tried.", "The values leave out spin–orbit coupling."], "values": {"mean_surface_energy_J_per_m2": 1.73, "work_function_eV": [3.17, 1.78], "mean_tensile_surface_stress_averaged_over_directions_N_per_m": 3.6, "outer_atoms_move_out_from_slab_middle_A": [{"Ir": -0.17}, {"La": -0.1}]}, "structure": {"cell": {"a": 5.388, "c": 26.555}, "sites": [["La", "3a", 0, 0, 0], ["La", "6c", 0, 0, 0.1395], ["Ir", "3b", 0, 0, 0.5], ["Ir", "6c", 0, 0, 0.3313], ["Ir", "18h", 0.164, 0.836, 0.4133]], "relaxed_in": "r²SCAN", "starting_structure": "a calculated one from the Materials Project", "slab": {"atoms": 24, "thickness_A": 17.7, "surface_cell": {"a": 5.39, "b": 5.39, "gamma": 120.0}}}, "ground_state": {"method": "r²SCAN", "program": "dft", "energy_above_hull_meV_per_atom": 4, "magnetic_order": "none"}, "notes_on_the_results": {"notes": ["Another cut of this face gives 1.71 J/m²."]}, "run_times": {"this_property": ["The learned potential PET-OMat, first guess at the structure, which DFT may not use (12 atoms): 8 s on 4 vCPUs (Intel Xeon).", "The learned potential PET-OMat, screening and relaxations of candidate slabs, 3 runs (at most 112 atoms): from 83 s (1 face) to 9.1 min (13 faces) on 16 vCPUs (AMD EPYC), summing to 12 min.", "r²SCAN relaxation in a fixed cell (24 atoms, 49 k-points, cell with vacuum, 5 steps): 4.3 min on 4 vCPUs (AMD EPYC 7R13).", "r²SCAN relaxation in a fixed cell, 3 runs (cell with vacuum): from 44 s (36 atoms, 28 k-points, 7 steps) to 7.2 min (72 atoms, 21 k-points, 6 steps) on 16 vCPUs (Intel Xeon), summing to 9.1 min.", "r²SCAN single point, 6 runs: from 2.6 min (12 atoms, 968 k-points) to 15 min (24 atoms, 528 k-points) on 4 vCPUs (Intel Xeon), summing to 32 min.", "r²SCAN single point, 2 runs: 1.9 min (24 atoms, 660 k-points) and 3.0 min (72 atoms, 44 k-points, cell with vacuum) on 16 vCPUs.", "r²SCAN relaxation in a fixed cell (36 atoms, 28 k-points, cell with vacuum, 6 steps): 1.7 min on 16 vCPUs (AMD EPYC).", "r²SCAN single point, 2 runs: 63 s (12 atoms, 990 k-points) and 2.2 min (36 atoms, 66 k-points, cell with vacuum) on 16 vCPUs (AMD EPYC).", "Together these used 11 vCPU-hours.", "These runs were for 5 cuts of its faces together."]}}